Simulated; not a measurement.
{"formula": "Ba2BiNbO6", "space_group": "C2/m", "property": "effective masses", "method": {"name": "r²SCAN without spin–orbit coupling or phonons, as the bare bands' conductivity masses, averaged over each edge's carriers at 300 K", "program": "The DFT code and BoltzTraP2 26.3.1", "known_error": "Without spin–orbit coupling, masses in compounds of Tl, Pb, Bi, Po or At can be far off, and in our tests on two lead chalcogenides were about four times the measured ones or more."}, "notes": ["A carrier's mass is the harmonic mean over directions.", "The distance to the next band is the least at one k-point, among the states within 0.1 eV of the edge.", "Spin–orbit coupling on its heavy atoms can change the masses markedly.", "Coordinates of k are in the reciprocal axes of the conventional cell.", "The remaining notes are on the crystal's structure and ground state.", "With spin–orbit coupling a gap in r²SCAN is usually too narrow, so it needn't be nearer the real one than the gap without."], "structure": {"cell": {"a": 10.46, "b": 6.044, "c": 6.111, "beta": 125.28}, "sites": [["Ba", "4i", 0.2489, 0, 0.744], ["Bi", "2a", 0, 0, 0], ["Nb", "2d", 0, 0.5, 0.5], ["O", "4i", 0.271, 0, 0.2066], ["O", "8j", 0.0351, 0.2675, 0.3075]], "relaxed_in": "r²SCAN", "starting_structure": "a calculated one from the Alexandria database"}, "values": {"electron_mass_mₑ": 0.61, "electron_masses_by_direction_mₑ": {"at 5° from the normal to the ab plane": 0.49, "along b": 0.54, "at 5° from a": 0.97}, "electron_density_of_states_mass_mₑ": 0.66, "effective_density_of_conduction_states_at_300_K_per_cm3": 1.4e+19, "conduction_bottom_at": "zone-boundary point k = (1, 0, −0.5)", "distance_to_the_next_conduction_band_eV": 0.21, "hole_mass_mₑ": 0.43, "hole_masses_by_direction_mₑ": {"at 6° from c": 0.38, "at 6° from the normal to the bc plane": 0.43, "along b": 0.49}, "hole_density_of_states_mass_mₑ": 0.85, "effective_density_of_valence_states_at_300_K_per_cm3": 2e+19, "valence_top_at": "zone-boundary point k = (0.5, 0.5, 0)", "distance_to_the_next_valence_band_eV": 1.49}, "ground_state": {"method": "r²SCAN", "program": "dft", "energy_above_hull_meV_per_atom": 22, "magnetic_order": "none"}, "notes_on_the_results": {"notes": ["The remaining notes are on the crystal's structure and ground state.", "Without spin–orbit coupling, a wide gap in r²SCAN of an oxide of Bi is typically within about 10% of the measured edge of absorption."]}, "run_times": {"this_property": ["r²SCAN single point with band energies (10 atoms, 4×4×4 k-mesh, bands at 100 k-points): 14 s on 4 vCPUs (Intel Xeon).", "r²SCAN single point with band energies, 4 runs (10 atoms, 4×4×4 k-mesh): from 12 s to 15 s (both of those: bands at 320 k-points) on 16 vCPUs (Intel Xeon), summing to 54 s.", "BoltzTraP2, band interpolation and Boltzmann transport (10 atoms, 3 bands, 609 irreducible k-points): 9 s on 4 vCPUs (AMD EPYC).", "Together these used 16 vCPU-minutes."]}}